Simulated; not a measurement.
{"formula": "Tl3Sr2USe6", "space_group": "C2/m", "property": "Bader charges", "method": {"name": "r²SCAN+rVV10, with Bader's analysis of the density", "program": "our DFT code", "known_error": "In our tests on over 100 crystals, our DFT code's and VASP's mean charges of an element differed by 0.01 e in the median, and by about 0.3 e at most, in perchlorates, where our DFT code's match a calculation with all the electrons."}, "notes": ["A Bader charge is not an oxidation state: in a salt it's usually smaller, and in an alloy it also counts how the atoms share the space.", "Our own script averages the atoms' charges, and gives any maximum of the density on a bond between two like atoms of a non-metal or metalloid to those atoms.", "The values leave out spin–orbit coupling.", "The remaining notes are on the crystal's structure and ground state.", "A partly filled 5f shell has several states in r²SCAN, and a calculation can end in one that is up to 0.1 eV per atom above the lowest, with another gap and another ranking of the magnetic orders.", "The ground state's moments on uranium are the spins alone, without the orbital moments that spin–orbit coupling brings. The real moments on uranium, and their order, may be quite different, or they may vanish.", "r²SCAN puts the filled 5f levels of uranium too high and the empty ones too low, so the real gap may be much wider than r²SCAN's.", "r²SCAN+rVV10 can choose the wrong magnetic order, or give one to a crystal that really has none."], "structure": {"cell": {"a": 7.541, "b": 12.972, "c": 7.931, "beta": 108.09}, "sites": [["Tl", "2a", 0, 0, 0], ["Tl", "4g", 0, 0.3299, 0], ["Sr", "4h", 0, 0.1656, 0.5], ["U", "2d", 0, 0.5, 0.5], ["Se", "4i", 0.2734, 0, 0.721], ["Se", "8j", 0.2205, 0.35, 0.7107]], "relaxed_in": "r²SCAN+rVV10", "starting_structure": "a calculated one from the Alexandria database"}, "values": {"mean_charges_e": {"Tl": 0.56, "Sr": 1.5, "U": 1.99, "Se": -1.11}, "mean_basin_volumes_Å3": {"Tl": 31.9, "Sr": 19.6, "U": 19.9, "Se": 35.7}}, "ground_state": {"method": "r²SCAN+rVV10", "program": "our DFT code", "energy_above_hull_meV_per_atom": 0, "magnetic_order": "antiferromagnetic"}, "run_times": {"this_property": ["Our DFT code, r²SCAN+rVV10 single point with Bader charges (24 atoms, 64 k-points, spin-polarised): 2.1 min on 16 vCPUs (AMD EPYC)."]}}